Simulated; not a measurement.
{"formula": "CaSn(BO3)2", "space_group": "R-3", "property": "point defect", "of": {"defect": "Be on B's site"}, "method": {"name": "HSE06 supercell at one k-point, with the atoms held where r²SCAN left them after a search in PBEsol, and corrected for its size", "program": "VASP 6.6.1, with our DFT code for the band gap and the permittivities, and pydefect 0.10.1 for the correction", "known_error": "Only two deep acceptors' levels were checked, which were 0.06 and 0.13 eV deeper than measured; it binds localised holes less deeply than our study in r²SCAN, by up to 2 eV in the widest gaps."}, "notes": ["Charges from +3 to −1 were calculated, in a supercell of 80 atoms whose images lie 9.7 Å apart. There, at one mean-value k-point, away from Γ, VASP relaxed 15 defect structures with PBEsol, and then, with r²SCAN, the best at each charge that the defect held. A relaxation stops, often at its first step in the second functional, once it is predicted to gain under 4 meV more in the first or 8 meV in the second, and that gain is counted. One that runs out of steps may have up to 50 meV left. The size correction (after Kumagai and Oba) uses a static permittivity of 7.6 to 9.0 by axis.", "VASP then ran HSE06 on four of the defect's structures and on the perfect cell, with the atoms held. Those are the states that were stable in r²SCAN or might become so, and the hybrid hasn't tested any other charge. The valence-band top is the perfect cell's highest level, moved by r²SCAN's step from its k-point to the true top, and the gap of 5.9 eV is HSE06's by our DFT code. These values leave out spin–orbit coupling, which hardly changes the ground state's gap.", "Only the nearest neighbours are listed, so longer bonds may be left out.", "The remaining notes are on the crystal's structure and ground state.", "The gap in r²SCAN is typically 20 to 30% too narrow, by our tests."], "caution": "Some of these results are doubtful; see the notes after them.", "values": {"host_band_gap_eV": 5.88, "stable_charges": null, "transition_levels": [{"charges": "+2/0", "above_valence_band_eV": null, "below_conduction_band_eV": null}, {"charges": "0/-1", "above_valence_band_eV": 1.25, "below_conduction_band_eV": 4.63}]}, "structure": {"cell": {"a": 4.868, "c": 16.104}, "sites": [["Ca", "3a", 0, 0, 0], ["Sn", "3b", 0, 0, 0.5], ["B", "6c", 0, 0, 0.2396], ["O", "18f", 0.0292, 0.7331, 0.2419]], "relaxed_in": "r²SCAN", "starting_structure": "a measured one from the Crystallography Open Database"}, "ground_state": {"method": "r²SCAN", "program": "our DFT code", "energy_above_hull_meV_per_atom": 0, "magnetic_order": "none"}, "notes_on_the_results": {"notes": ["The study in r²SCAN has these doubts. The closed shell at a charge of +1 came out unstable beside a stable open one, from whose structure it wasn't started. So a lower form or spin of it may have been missed, and its energy and levels aren't settled. By this method a hole also traps itself in the perfect crystal, by 0.75 eV, so no more than the rest of its depth binds it to the defect. The hybrid ran only on its structures, so a level beside a charge of +1 isn't settled here either.", "As the Fermi level rises through the gap, the defect's charge seems to go from +2 to 0, then −1. (+2/0) isn't settled, and came out 0.91 eV above the valence-band top and 4.97 eV below the conduction-band bottom. It takes more than one electron at once (negative U), and there the charge +1 lies 0.10 eV higher. (0/−1) lies 1.25 eV above the valence-band top and 4.63 eV below the conduction-band bottom.", "Counting from the valence-band top, the study from r²SCAN's energies, in the same gap, has (+2/0) unsettled at 0.48 eV; (0/−1) at 1.95 eV. That study's energy at a charge of 0 isn't plain r²SCAN's, whose self-interaction tends to spread a carrier. The trapped hole's energy is taken from its orbital, as calculated in the same structure without that carrier. Not all of that study's levels are settled.", "At a charge of −1, it has 3 O at 1.52 Å, where B had 3 O at 1.38 Å. At a charge of 0, with one unpaired electron and 78% of the atoms' spin on one O, it has 3 O at 1.49 to 1.58 Å, where B had 3 O at 1.38 Å. At a charge of +2, with one unpaired electron and 81% of the atoms' spin on two O, it has 4 O at 1.53 to 1.68 Å, where B had 3 O at 1.38 Å (of which 1 O is now 2.35 Å away), and lies 1.3 Å off the site, and one O atom has moved 1.2 Å off its site, and two O have formed a bond of 1.35 Å.", "At a charge of +2, HSE06 leaves a force of 1.3 eV/Å, net of any in the perfect cell, on an atom, so that state might gain up to some tenths of an eV by relaxing. With self-interaction taken out, the study in r²SCAN traps a hole 1.95 eV from the valence-band top, at a charge of 0. Methods can differ by half an eV or more on such a carrier, even on one structure.", "HSE06 often makes so wide a gap too narrow, by a few tenths of an eV or, in the widest, by over 2 eV, so levels may lie further from one edge or both than is given, and one just inside the true gap may be missed."]}, "run_times": {"this_property": ["Our DFT code, r²SCAN single point (10 atoms, 98 k-points): 6 s on 4 vCPUs (AMD EPYC).", "Our DFT code, HSE06 single point (10 atoms, 4×4×4 k-mesh): 11 s on 16 vCPUs (AMD EPYC).", "Our DFT code, r²SCAN single point with band energies (10 atoms, 196 k-points, bands at 4 k-points): 8 s on 4 vCPUs (AMD EPYC).", "Our DFT code, r²SCAN DFPT Γ-point phonons, permittivity and Born charges with their ground state (10 atoms, 98 k-points, further k-points of its own for the field's response): 12 s on 16 vCPUs (AMD EPYC).", "pydefect, finite-size charge corrections, 24 runs: 2 to 5 s each on 4 vCPUs, summing to 65 s.", "Its runs, timed or not, include those on the perfect crystal, and the semilocal search for the defect's structures."]}}